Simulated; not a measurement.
{"formula": "Mg2Ni3O8", "space_group": "C2/m", "property": "quasiparticle band gap", "method": {"name": "G₀W₀ from r²SCAN with the DFT code's correction for the incomplete basis, without phonons or spin–orbit coupling", "program": "The DFT code, with the basis correction from", "known_error": "In our tests on 9 compounds of Fe, Co or Ni, G₀W₀ from r²SCAN with the basis correction and the self-energy's diagonal alone missed 9 measured band gaps by 0.3 eV on average (by 35% in the median) and by 0.4 at worst, and was too wide in 8 and too narrow in 1. Spin–orbit coupling was included in 7 of those tests."}, "notes": ["If the gap lies between d levels of Ni, it is among the least sure in GW, and can change by over 0.5 eV with the functional that GW starts from.", "Coordinates of k are in the reciprocal axes of the conventional cell."], "caution": "The crystal's structure or ground state is in some doubt; see the notes after the results.", "values": {"band_gap_eV": 1.93, "gap_type": "indirect", "valence_top_at": "near k = (0, 0.59, 0)", "conduction_bottom_at": "near k = (0, 0.44, 0.33)", "least_direct_gap_eV": 2.05, "least_direct_gap_at": "near k = (0.02, 0.46, −0.2)", "numerical_error_eV": 0.25, "quasiparticle_weight_at_valence_top": 0.66, "quasiparticle_weight_at_conduction_bottom": 0.67, "gap_between_the_same_states_in_r²SCAN_eV": 1.17, "gap_between_the_same_states_with_bare_exchange_eV": 12.4}, "structure": {"cell": {"a": 9.949, "b": 5.584, "c": 4.742, "beta": 108.07}, "sites": [["Mg", "4i", 0.2804, 0, 0.8562], ["Ni", "2a", 0, 0, 0], ["Ni", "4h", 0, 0.2544, 0.5], ["O", "4i", 0.103, 0, 0.402], ["O", "4i", 0.3918, 0, 0.564], ["O", "8j", 0.1122, 0.2263, 0.8911]], "relaxed_in": "r²SCAN+U (U = 2.4 eV on Ni)", "starting_structure": "a calculated one from the Alexandria database"}, "ground_state": {"method": "r²SCAN+U", "program": "dft", "energy_above_hull_meV_per_atom": 74, "band_gap_eV": 1.39, "magnetic_order": "none"}, "notes_on_the_results": {"notes": ["G₀W₀ starts from r²SCAN without the U, whose gap on this structure is 1.17 eV.", "On 128 k-points, with the screening and the empty bands cut off at 100 eV, G₀W₀'s gap is an unconverged 2.15 eV between the final edge states. Extrapolating the mesh, from 64 and 128 points, changes that by −0.01 eV. The DFT code's own correction for the incomplete basis, taken from two further runs on that finer mesh, one without it and one with it and with the program's own choice of bands and screening cutoff, changes it by −0.21 eV. An edge lies between the mesh's points, where the correction is interpolated. The numerical error is about ±0.25 eV, mostly from the basis. The basis's share of that error isn't measured for this crystal, but is taken as 40% of the correction, and at least 0.25 eV.", "The compact d levels of Ni converge very slowly with the basis in GW, so where they form a band edge, the gap rests on the DFT code's correction for that basis, and may be off by a few tenths of an eV.", "As is usual, this G₀W₀ takes only the self-energy's diagonal, and linearises the quasiparticle equation. The weights Z are from the runs without the basis correction.", "The DFT code gives the quasiparticle levels and their correction for the basis, and our own scripts extrapolate them in k-points and interpolate them onto a denser mesh of k-points.", "The remaining notes are on the crystal's structure and ground state.", "Learned potentials relaxed some other structures of this formula and put them higher, and DFT didn't calculate them, so one may still be lower."]}, "run_times": {"this_property": ["G₀W₀@r²SCAN quasiparticle energies with their ground state, 2 runs (13 atoms, 345 bands, 100 eV screening cutoff): 18 s (64 k-points) and 41 s (128 k-points) on 16 vCPUs (AMD EPYC).", "r²SCAN+U single point with band energies (13 atoms, 320 k-points, bands at 48 k-points): 7 s on 16 vCPUs (AMD EPYC).", "G₀W₀@r²SCAN quasiparticle energies without the basis correction, with their ground state (13 atoms, 128 k-points, 345 bands, 100 eV screening cutoff): 38 s on 16 vCPUs (Intel Xeon).", "G₀W₀@r²SCAN quasiparticle energies with the basis correction, with their ground state (13 atoms, 128 k-points, 256 bands, 100 eV screening cutoff): 48 s on 16 vCPUs (Intel Xeon).", "Together these used 41 vCPU-minutes."]}}